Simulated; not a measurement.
{"formula": "La2FePtO6", "space_group": "P-1", "property": "lattice thermal conductivity", "of": {"temperature_K": 300}, "method": {"name": "harmonic phonons by finite displacements in r²SCAN+U", "program": "Our DFT code for the forces and phonopy 4.13 for the interpolation, with our own scripts for the force constants and sums", "known_error": "In our tests of r²SCAN, 11 of 136 crystals with a measured structure had an imaginary mode, and in 7 crystals whose lowest mode was at 20i to 73i cm⁻¹, VASP's lay within 9 cm⁻¹ of it."}, "notes": ["Wavevectors q are in the reciprocal axes of the conventional cell.", "The values leave out spin–orbit coupling.", "The remaining notes are on the crystal's structure and ground state.", "In our tests on oxides, the gap in r²SCAN with a U missed measured ones by 0.5 eV on average, and was about as often too wide as too narrow.", "r²SCAN+U can choose the wrong magnetic order, or give one to a crystal that really has none."], "caution": "Some of these results are doubtful; see the notes after them.", "structure": {"cell": {"a": 5.555, "b": 5.676, "c": 5.589, "alpha": 119.85, "beta": 118, "gamma": 91.24}, "sites": [["La", "2i", 0.246, 0.7603, 0.4983], ["Fe", "1a", 0, 0, 0], ["Pt", "1e", 0.5, 0.5, 0], ["O", "2i", 0.1872, 0.2073, 0.8951], ["O", "2i", 0.2464, 0.3513, 0.5144], ["O", "2i", 0.3238, 0.815, 0.1184]], "relaxed_in": "r²SCAN+U (U = 2.5 eV on Fe)", "starting_structure": "a calculated one from the Alexandria database"}, "values": {"conductivity_W_per_m_K": null}, "ground_state": {"method": "r²SCAN+U", "program": "our DFT code", "energy_above_hull_meV_per_atom": 82, "magnetic_order": "antiferromagnetic"}, "notes_on_the_results": {"notes": ["No conductivity was calculated, since the Boltzmann equation needs every phonon to be real.", "There are imaginary modes at 1 of the 8 wavevectors that were calculated. The lowest calculated mode is 67i cm⁻¹ at q = (0, 0, 1/2). It has 57% of its kinetic energy on La and 43% on O, and moves the atoms mostly along a. O moves furthest. So the crystal would distort at 0 K, unless zero-point motion prevents it. Heat can make such a structure stable, which harmonic phonons can't show."]}, "run_times": {"this_property": ["Our DFT code, r²SCAN+U single point, 151 runs (spin-polarised): from 37 s (20 atoms, 96 k-points) to 7.4 min (40 atoms, 48 k-points) on 16 vCPUs, summing to 4.2 h.", "Our DFT code, PBEsol+U single point, 4 runs (20 atoms, spin-polarised): from 12 s (24 k-points, light settings) to 26 s (32 k-points) on 4 vCPUs (AMD EPYC), summing to 75 s.", "Our DFT code, PBEsol+U search for the lowest filling of the orbitals, 2 runs (20 atoms, 12 k-points, spin-polarised, light settings): 27 to 36 s each on 4 vCPUs.", "Our DFT code, PBEsol+U relaxation, 2 runs (20 atoms, spin-polarised): 27 s (32 k-points, 9 steps) and 33 s (168 k-points, 2 steps) on 16 vCPUs (AMD EPYC).", "Our DFT code, PBEsol+U single point with band energies, 3 runs (20 atoms, 168 k-points, spin-polarised): from 22 s (bands at 23 k-points) to 33 s (bands at 155 k-points) on 16 vCPUs (AMD EPYC), summing to 84 s.", "Our DFT code, PBEsol+U DFPT permittivity and Born charges with their ground state (20 atoms, 75 k-points, further k-points of its own for the field's response, spin-polarised): 4.7 min on 16 vCPUs (AMD EPYC).", "phonopy, phonon spectrum and thermal properties from given force constants (10 atoms): 5 s on 4 vCPUs (Intel Xeon).", "phonopy, phonon density of states from given force constants (10 atoms): 3 s on 4 vCPUs (Intel Xeon).", "Together these used 69 vCPU-hours."]}}